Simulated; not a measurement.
{"formula": "Ba3Co2O8", "space_group": "R-3m", "property": "magnetic ground state among collinear orders", "method": {"name": "r²SCAN+U (U = 2.3 eV on Co)", "program": "dft", "known_error": "On oxides and halides with a U in our tests, it told rightly whether a magnet has a net moment or is an antiferromagnet in 158 of 184, missed measured ordered moments by 0.3 μB on average, and gave an order to 10 of 11 that really have none. Its competing phases and elements may have used any of our builds. Put on one zero, their energies agreed within 0.13 meV per atom in nine of ten, but about one magnetic run in fifty ended in another state."}, "notes": ["In a compound of low-spin Fe, Co or Ni without moments, the gap in r²SCAN+U can be too wide as well as too narrow."], "caution": "Some of these results are doubtful; see the notes after them.", "structure": {"cell": {"a": 5.666, "c": 21.543}, "sites": [["Ba", "3a", 0, 0, 0], ["Ba", "6c", 0, 0, 0.2086], ["Co", "6c", 0, 0, 0.4075], ["O", "6c", 0, 0, 0.3301], ["O", "18h", 0.1616, 0.8384, 0.5655]], "relaxed_in": "r²SCAN+U (U = 2.3 eV on Co)", "starting_structure": "a calculated one from the Alexandria database"}, "values": {"magnetic_order": "none", "kind_of_order_is_decided_in_this_method": true, "net_moment_μB_per_formula_unit": 0.0, "list_of_orders": [{"order": "spins opposed in none of the Co–Co pairs at 4.14 Å and all at 4.57 Å (2.5 μB on Co)", "energy_meV_per_magnetic_atom": -5.9}, {"order": "spins opposed in all of the Co–Co pairs at 4.14 Å and none at 4.57 Å (2.5 μB on Co)", "energy_meV_per_magnetic_atom": -5.2}, {"order": "spins opposed in all of the Co–Co pairs at 4.14 Å and all at 4.57 Å (2.6 μB on Co)", "energy_meV_per_magnetic_atom": -1.4}, {"order": "parallel spins (2.5 μB on Co)", "energy_meV_per_magnetic_atom": 0}]}, "ground_state": {"method": "r²SCAN+U", "program": "dft", "energy_above_hull_meV_per_atom": 132}, "notes_on_the_results": {"notes": ["By their coarse meshes of k-points, the list's energies can be several meV off.", "This is the lowest state found from 14 collinear starts. The list's distances and energies, per Co, are from rougher runs with fewer k-points, on the structure relaxed from parallel spins. With the two compared states relaxed and with the full k-points, this state lies 125 meV per Co below parallel spins. The list leaves out further states, from +23 up."]}}